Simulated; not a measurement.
{"formula": "CdSiN2", "space_group": "Pna2_1", "property": "electric field gradients and quadrupole couplings", "method": {"name": "r²SCAN", "program": "dft", "known_error": "In our tests on 74 crystals, 83 quadrupole couplings of various elements lay typically 10% from the measured ones, and within 25% four times in five, though small ones can be far off."}, "notes": ["The gradients are for atoms at rest. Vzz is the tensor's principal value of largest size. A coupling is the size of eQVzz/h, for the isotope's tabulated quadrupole moment Q (Stone, IAEA, INDC(NDS)-0833, 2021). A site's number counts its element's sites in the structure's order.", "The remaining notes are on the crystal's structure and ground state.", "The gap in r²SCAN is typically 20 to 30% too narrow, by our tests."], "caution": "Some of these results are doubtful; see the notes after them.", "structure": {"cell": {"a": 5.379, "b": 6.714, "c": 5.25}, "sites": [["Cd", "4a", 0.0756, 0.1241, 0], ["Si", "4a", 0.0628, 0.6248, 0.0036], ["N", "4a", 0.0375, 0.5801, 0.3303], ["N", "4a", 0.1244, 0.1696, 0.4274]], "relaxed_in": "r²SCAN", "starting_structure": "a calculated one from the Alexandria database"}, "values": {"sites": {"Cd": {"Vzz_1e21_V_per_m2": 5.2, "asymmetry": 0.97}, "Si": {"Vzz_1e21_V_per_m2": 0.5, "asymmetry": 0.36}, "N1": {"Vzz_1e21_V_per_m2": -1.84, "asymmetry": 0.39, "Vzz_axis": "at 86° to its shortest bond (to Si)", "isotope": "14N", "quadrupole_coupling_size_MHz": 0.909, "highest_NQR_line_MHz": 0.769}, "N2": {"Vzz_1e21_V_per_m2": -1.16, "asymmetry": 0.64, "Vzz_axis": "at 83° to its shortest bond (to Si)", "isotope": "14N", "quadrupole_coupling_size_MHz": 0.573, "highest_NQR_line_MHz": 0.522}}}, "ground_state": {"method": "r²SCAN", "program": "dft", "energy_above_hull_meV_per_atom": 17, "magnetic_order": "none"}, "notes_on_the_results": {"notes": ["By Löwdin's projections, N1's p orbital along the axis of Vzz holds 1.65 electrons, and the two across it 1.52 each on average; N2's p orbital along the axis of Vzz holds 1.63 electrons, and the two across it 1.52 each on average. These counts move charge from anions to cations, so they compare only between sites with like neighbours, and to about 0.03 electron. In our tests an imbalance of under 0.2 electron followed the gradient poorly.", "Where the asymmetry is near 1, Vzz's sign and axis say little.", "The remaining notes are on the crystal's structure and ground state.", "Learned potentials relaxed some other structures of this formula and put them higher, and DFT didn't calculate them, so one may still be lower."]}, "run_times": {"this_property": ["r²SCAN single point with electric field gradients (16 atoms, 200 k-points): 46 s on 4 vCPUs (Intel Xeon).", "r²SCAN single point (16 atoms, 200 k-points): 22 s on 4 vCPUs (AMD EPYC).", "Together these used 4.5 vCPU-minutes."]}}